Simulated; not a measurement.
{"formula": "TiFe2Co", "space_group": "F-43m", "property": "optical response and colour of a metal", "method": {"name": "r²SCAN", "program": "dft", "known_error": "In our tests on 21 metals, its reflectance near 633 nm missed the measured one by 4 percentage points in the median, but by 19 to 28 in copper, TiN and AuAl₂, and in an earlier test by 38 in VN."}, "notes": ["The spectrum is that of independent particles, without local fields or spin–orbit coupling. The free electrons' damping isn't calculated, but taken as 0.1 eV. The transitions between bands are smeared by 0.1 eV, and their lifetimes, which would smooth peaks and dips, are left out.", "A reflectance is a flat surface's at normal incidence, and the colour is that of its mirror reflection in daylight. They and ε are means over polarisations. The film is free-standing and has that mean ε, and the sunlight is AM1.5G. The sphere is far smaller than the wavelength, and a value for a range is a mean over photon energy. The dip is the lowest clear local minimum from 390 to 750 nm, and its place is only rough.", "These are the figures of the magnetic order that is given, and can change much with that order. The plasma energy and colour can be far off if the moments are false.", "The lowest plasmon is taken as the first energy at which ε₁ rises through zero with an ε₂ under 2, or under 5 if that zero is sharp. The strongest peak of energy loss can lie far higher. Over 8 eV ε₁ often grazes zero, so the plasmon can be many eV wide, and another zero could have counted. Its energy hasn't been tested against measurement.", "The remaining notes are on the crystal's structure and ground state.", "r²SCAN puts the magnetic metals Cr, Fe and Co too low in energy beside many of their compounds, so one that has been made can seem unstable, most of all where that element is among its competing phases.", "r²SCAN can give a metal moments that are too large, or that the real one lacks, and can choose the wrong order."], "values": {"unscreened_plasma_energy_of_free_electrons_eV": 4.3, "lowest_plasmon_eV": 15.2, "interband_onset_eV": null, "reflectance_percent": {"450 nm": 53, "550 nm": 57, "633 nm": 54, "650 nm": 53}, "permittivity_at_633_nm": {"ε1": 8.4, "ε2": 26}, "dip_in_reflectance": {"wavelength_nm": 410, "reflectance_percent": 51}, "interband_ε2": {"0.5 eV": 40, "0.75 eV": 25, "1 eV": 35, "1.25 eV": 33, "1.5 eV": 24, "2 eV": 26, "3 eV": 19, "5 eV": 7.2}, "colour_CIELAB": {"L*": 80, "a*": -4, "b*": 3, "C*": 5}, "sunlight_absorbed_by_an_opaque_piece_percent": 42, "daylight_through_a_10_nm_film_percent": 16, "absorption_of_a_small_sphere_in_water_um2_per_um3": {"400 to 700 nm": 11, "700 to 1350 nm": 4.6}, "mean_interband_ε2_from_800_to_2500_nm": 30}, "structure": {"cell": {"a": 5.812}, "sites": [["Ti", "4a", 0, 0, 0], ["Fe", "4b", 0.5, 0.5, 0.5], ["Fe", "4c", 0.25, 0.25, 0.25], ["Co", "4d", 0.75, 0.75, 0.75]], "relaxed_in": "r²SCAN", "starting_structure": "a calculated one from the Open Quantum Materials Database"}, "ground_state": {"method": "r²SCAN", "program": "dft", "energy_above_hull_meV_per_atom": 40, "magnetic_order": "ferrimagnetic"}, "notes_on_the_results": {"notes": ["The mean ε₁ first rises through zero at 0.84 eV, but with an ε₂ of 28 that is too damped to count as a plasmon. The lowest zero that is sharp, or has little loss, is the plasmon at 15.20 eV.", "Up to 8 eV, the mean ε₂ of the transitions between bands has local peaks of 45 at 1.1 eV and 24 at 3.7 eV. It is already over 1 at 0.3 eV, the lowest energy that is looked at, so no onset is given. A clear window, in which it stays under 1 just above the plasmon, is looked for only where the plasmon lies under 5 eV.", "The absorption of a small sphere of it in water has no strong, clear peak between 0.5 and 5 eV, but rises to 48 μm² per μm³ by 5 eV. The sphere's plasmon needs ε₁ near −3.5 and a small ε₂."]}, "run_times": {"this_property": ["r²SCAN single point with independent-particle optics (4 atoms, 16×16×16 k-mesh, 72 bands, k·p interpolation between the k-points, spin-polarised): 1.9 min on 4 vCPUs (AMD EPYC)."]}}